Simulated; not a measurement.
{"fragment": "H", "formula": "H", "covered_by": "Cl*, 3 in the cell, or 3.1 a nm²", "face": "CsCl-type RuSi(110)", "about": "Part of a network of reactions for the thermal atomic layer deposition of RuSi on itself. The slab was cut from the crystal at rev-vdW-DF2's lattice (a = 2.931 Å), and is 6.3 Å thick, with its lowest 50% of atoms held and Ru and Si outermost. In rev-vdW-DF2 it had the lowest surface energy of 8 endings of 5 low-index faces that aren't polar, each in its smallest cell, at chemical potentials midway between those of the film's equilibria with its two neighbouring solids. In rev-vdW-DF2's tests of this slab with Cl, CO and an adatom, a finer k-mesh than the energies' moved an energy of adsorption by up to 0.03 eV (1.5%), a wider cell (where the site was the same) by 0.02 eV (1.1%), and more held layers by 0.04 eV (2.2%), where the percentages are of those energies' mean size. The film is taken to be this form of the crystal, though it may grow in another, or be amorphous.", "method": "Plane-wave PAW DFT in our DFT code. rev-vdW-DF2 made the structures and vibrations, from starts that learned potentials proposed, and r²SCAN+rVV10, optB88-vdW and RPBE are single points on those structures. optB88-vdW is close kin to rev-vdW-DF2, so their agreement shows little. RPBE has no dispersion, so it binds large fragments too weakly, to the slab and to each other. A star marks what is adsorbed. Energies are electronic, with no zero-point energy unless they say so. PET-MAD ran with D3 dispersion. The slab is Ru32Si32, with its lowest 32 atoms held, in a cell of 0.97 nm² by 22.5 Å, with a dipole correction. Its k-mesh is 2×2 shifted for structures and 3×3 for energies, which are extrapolated from a Gaussian smearing of 0.2 eV. Each energy had a search for lower electronic states. rev-vdW-DF2's also tested for a magnet, and the other methods have spin only where it found one. In a bond or a structure the slab's atoms are marked (s) and the layer's (l), and z is from the slab's highest atom under the layer alone. Atoms count as bonded within 1.22 times the sum of their covalent radii plus 0.1 Å, and hollows of different stacking aren't told apart. Wavenumbers are with the slab held still, so by the reduced mass the stretch of a bond to one of its atoms is too low, by up to about half where that atom is much the lighter. The layer is held still too, so the stretch of a heavy atom's bond to one of its light atoms can be several times too low. The layer's copies are spectators, and whatever the equation names is added to them. Every structure has that same count, which stay whole on the slab but are arranged anew, and its energy is taken against the layer alone, as its own search arranged it, which needn't be the lowest way. What is added can squeeze the spectators into the rest of a small cell, which can cost more than on a wide face at this coverage. Only a metal atom that is added, bare or in a complex, may bond to spectators, and not if one of its ligands is their like. Any other bond to one counts as another species, and so as another step. Whether such a layer would form, or last at a process's temperature, isn't tested here.", "the_layer_alone_in_rev-vdW-DF2": {"copies_by_their_bonds": {"Cl to 2 Ru and 1 Si": 3}}, "known_errors": ["Against 9 binding energies of H, O and small molecules on Ru, Rh and Ir, derived from measurements, the mean absolute error was 0.33 eV (29% of the mean size) in rev-vdW-DF2, 0.49 (43%) in r²SCAN+rVV10, 0.33 (29%) in optB88-vdW and 0.29 (25%) in RPBE. In rev-vdW-DF2, all of them were too strong. RPBE's error is mostly that of NH₃ and two alkanes, which it binds too weakly or not at all. In rev-vdW-DF2, 7 differences between them of over 0.2 eV (0.61 on average) were 25% off, and 100% had the right sign. So rev-vdW-DF2 missed our pass mark (0.2 eV and 25%, with differences under 50% off and 85% right in sign). Trends between faces are barely tested. No measured case had a halogen, a precursor or a large ligand, or was on Mo or a compound.", "That check is of clean faces. Among spectators only two values were checked, water's binding among O on Ru and CO's barrier to burning among O on Rh (with 0.44 of a layer, against the measured 0.5), and the mean absolute error was 0.18 eV (20% of the mean size) in rev-vdW-DF2, 0.33 (37%) in r²SCAN+rVV10, 0.18 (21%) in optB88-vdW and 0.27 (30%) in RPBE. These are too few for a pass.", "A lower arrangement may exist. A fragment that is no step's reactant has seldom had such a start.", "Of 161 random states and tops on covered faces, a search twice as long from another seed found one lower by over 0.1 eV for 29 (18%), by 1.12 eV at most, and only a higher one for 25. It found one for 1 of the 2 that had none.", "In 14 random cases with no spin in the narrower cells, VASP's r²SCAN+rVV10 gave the saddles' heights over their two ends within 0.008 eV of this program's on average (1.0% of their mean size), and 0.04 eV at worst."], "search": "The learned potential PET-MAD relaxed 72 starts, and then 32 changes to the lowest. Some were set aside, as it bonded to a spectator (3 starts). Another learned potential relaxed the lowest again. DFT relaxed 5 of the proposed structures.", "reaction": "0.5 H2(g) → H*", "its_energy_eV": {"covered": {"rev-vdW-DF2": -0.26, "r²SCAN+rVV10": -0.34, "optB88-vdW": -0.22, "RPBE": -0.13, "range": "0.21 eV, 88% of their mean size (0.12 eV without RPBE)", "signs": "agree"}, "clean": {"rev-vdW-DF2": -0.22, "r²SCAN+rVV10": -0.28, "optB88-vdW": -0.19, "RPBE": -0.09}}, "rise_from_the_clean_face_eV": {"rev-vdW-DF2": -0.04, "r²SCAN+rVV10": -0.06, "optB88-vdW": -0.03, "RPBE": -0.04, "range": "0.03 eV, of values near zero (0.03 eV without RPBE)", "signs": "too near zero to tell"}, "in_rev-vdW-DF2": {"bonded": "H to 1 Ru", "bonded_on_the_clean_face": "H to 1 Ru", "bonds_to_the_slab_Å": {"H1–Ru(s)": [1.64]}, "bader_charge_e": -0.15, "work_function_eV": {"the_layer_alone": 5.27, "with_it": 5.23}, "wavenumbers_cm-1": "297 482 1863", "to_the_nearest_spectators_Å": ["H1–Cl(l) 3.80", "H1–Cl(l) 4.59", "H1–Cl(l) 5.00"], "structure_Å": "H1 0.00 0.00 1.48; Ru(s) -0.06 0.08 -0.15; Cl(l) -1.95 3.24 1.89; Cl(l) 3.17 3.30 1.88; Cl(l) 4.75 -1.52 1.91"}, "run_times": ["a search for a fragment's layers with the learned potential PET-MAD (80 atoms): 1,948 s on 16 vCPUs (AMD EPYC).", "anneals by molecular dynamics, and relaxations with a learned potential, and not DFT (67 atoms): 134 s on one shared H100.", "relaxations with a learned potential, and not DFT, 2 runs (67 to 68 atoms): 1 s each on one shared H100.", "rev-vdW-DF2 relaxation of a slab in our DFT code, 9 runs (67 to 68 atoms): 43 to 263 s each on 16 vCPUs (AMD EPYC, Intel Xeon).", "rev-vdW-DF2 single point on a slab in our DFT code, with a search for lower electronic states, 3 runs (67 to 68 atoms): 63 to 195 s each on 16 vCPUs (AMD EPYC, Intel Xeon).", "a search for a fragment's poses with the learned potential PET-MAD (65 atoms): 61 s on 16 vCPUs (AMD EPYC).", "a search for a fragment's poses among spectators with the learned potential PET-MAD (68 atoms): 143 s on 16 vCPUs (Intel Xeon).", "r²SCAN+rVV10 single point on a slab in our DFT code, with a search for lower electronic states, 2 runs (67 to 68 atoms): 127 to 273 s each on 16 vCPUs (AMD EPYC, Intel Xeon).", "optB88-vdW single point on a slab in our DFT code, with a search for lower electronic states, 2 runs (67 to 68 atoms): 31 to 45 s each on 16 vCPUs (AMD EPYC).", "RPBE single point on a slab in our DFT code, with a search for lower electronic states, 2 runs (67 to 68 atoms): 25 to 67 s each on 16 vCPUs (AMD EPYC, Intel Xeon).", "rev-vdW-DF2 force constants of an adsorbate by finite differences in our DFT code (68 atoms): 57 s on 16 vCPUs (AMD EPYC)."]}